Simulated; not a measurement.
{"formula": "NdAuSb", "space_group": "P6_3/mmc", "property": "orbital make-up of the electronic states", "method": {"name": "r²SCAN, with Löwdin's projections of the states", "program": "our DFT code", "known_error": "In our tests on 61 crystals, our DFT code and VASP agreed within 0.05 eV on a centre and 1 point on a share nine times in ten, but another choice of orbitals often changes a share by 10 to 60% of itself, and typically moves a centre by 0.1 eV, or by 0.3 for an early metal's d and 0.7 for a metal's p."}, "notes": ["Our DFT code projects the states on free atoms' orbitals, made orthogonal by Löwdin's method, and our own script averages over energy, so counts and shares are approximate.", "A shell's centre is the mean energy of the middle 80% of its filled states, over all its element's atoms, and its marks are the means around their 10% and 90% points. Its count includes its share of the bonds, so a formally empty shell has one too.", "Energies are from the Fermi level, and states are counted down to −12 eV, or −17 for Nd 5d, Sb 5s and Sb 5p. A shell may have gaps between its marks, so its centre is a mean and needn't be a level. Weight in a distant band can pull a mark far out, and the centre too.", "Densities of states are of both spins, and are converged to about 5%, except beside narrow peaks and in dips. Those at the Fermi level are averaged over about 0.1 eV, so beside a steep edge they take in its tail.", "The rest of the states lies in shells that aren't named, such as most elements' outer s, or in no orbital, as between the atoms. Most metals' empty p shells aren't projected on, so their neighbours' counts and shares take in part of that weight.", "The d shell of Nd is wide enough to take in part of the neighbours' states, so its weight in the filled states and at the Fermi level can be too high.", "These states are calculated without spin–orbit coupling, which would split Au 5d and Sb 5p.", "The remaining notes are on the crystal's structure and ground state.", "Nd is calculated as trivalent, with its 4f electrons held in the core, so their moment and levels are left out. Its PAW file is pslibrary's, regenerated with an added f projector that was set by agreement with VASP.", "The ground state's values with spin–orbit coupling are our DFT code's without it, plus the changes that VASP finds in r²SCAN, since our DFT code can't add it with our PAW files that hold 4f electrons in the core."], "caution": "The crystal's structure or ground state is in some doubt; see the notes after the results.", "structure": {"cell": {"a": 4.621, "c": 16.819}, "sites": [["Nd", "2a", 0, 0, 0], ["Nd", "2b", 0, 0, 0.25], ["Au", "4f", "1/3", "2/3", 0.1618], ["Sb", "4f", "1/3", "2/3", 0.6103]], "relaxed_in": "r²SCAN", "starting_structure": "a measured one from the Crystallography Open Database"}, "values": {"filled_shells": {"Nd 5d": {"electrons_per_atom": 2.2, "centre_eV": -3.1, "lower_mark_eV": -7.6, "upper_mark_eV": -0.9}, "Au 5d": {"electrons_per_atom": 9.6, "centre_eV": -5.45, "lower_mark_eV": -6.2, "upper_mark_eV": -3.9}, "Sb 5s": {"electrons_per_atom": 1.6, "centre_eV": -10.29, "lower_mark_eV": -10.9, "upper_mark_eV": -6.0}, "Sb 5p": {"electrons_per_atom": 3.8, "centre_eV": -3.44, "lower_mark_eV": -6.3, "upper_mark_eV": -1.5}}, "states_at_the_fermi_level_per_eV_per_atom": 0.047, "mean_states_per_eV_per_atom_in_ranges_from_the_fermi_level": {"−1.5 to 0 eV": 0.26, "−0.3 to 0 eV": 0.037, "0 to 0.3 eV": 0.15, "0 to 1.5 eV": 0.53}, "shares_at_the_fermi_level_percent": {"Nd 5d": 55, "Sb 5p": 14, "Sb 5s": 7, "Au 5d": 5, "the rest": 18}, "states_at_the_fermi_level_per_eV_per_atom_of_its_element": {"Nd 5d": 0.078, "Au 5d": 0.008, "Sb 5s": 0.01, "Sb 5p": 0.02}}, "ground_state": {"method": "r²SCAN", "program": "our DFT code", "energy_above_hull_meV_per_atom": 2, "magnetic_order_without_4f_moments": "none"}, "notes_on_the_results": {"notes": ["Within 1.5 eV of the Fermi level the density of states, per eV and atom and averaged over about 0.1 eV, is highest (0.74) at +0.90 eV. Within 1.5 eV of the Fermi level it is lowest (0.029) at −0.05 eV.", "The remaining notes are on the crystal's structure and ground state.", "The ground state's bands, in r²SCAN, touch or overlap only slightly, and that functional can close a real gap."]}, "run_times": {"this_property": ["Our DFT code, r²SCAN single point with density of states (12 atoms, 243 k-points, 1,024-point k-mesh for the density of states): 27 s on 16 vCPUs (AMD EPYC)."]}}